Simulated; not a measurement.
{"formula": "BaTb2NiO5", "space_group": "Immm", "property": "orbital make-up of the electronic states", "method": {"name": "r²SCAN+U (U = 2.4 eV on Ni), with Löwdin's projections of the states", "program": "our DFT code", "known_error": "In our tests on eleven compounds of Cr to Ni, VASP's U, which acts on other orbitals than our DFT code's, gave the d states 1 to 9 points more of the valence edge, in one made the lowest empty state another band's, and moved the d states' centre up by up to 0.4 eV and the anion's p down by up to 0.6 in the five where those were compared, while another choice of orbitals often changes a share by 10 to 60% of itself."}, "notes": ["Our DFT code projects the states on free atoms' orbitals, made orthogonal by Löwdin's method, and our own script averages over energy, so counts and shares are approximate.", "A shell's centre is the mean energy of the middle 80% of its filled states, over all its element's atoms, and its marks are the means around their 10% and 90% points. Its count includes its share of the bonds, so a formally empty shell has one too.", "What a shell has below the lowest energy that is counted, as in the 2s bands of N, O and F, is left out, so its count can be short.", "Energies are from the valence-band top, and states are counted down to −12 eV, or −17 for Ba 5p. A shell may have gaps between its marks, so its centre is a mean and needn't be a level. Weight in a distant band can pull a mark far out, and the centre too.", "The U lowers the filled states of the shell that it acts on and raises the empty ones, so these figures depend on its size.", "The shares of the highest filled and the lowest empty state are means over any states that are degenerate with them. Those within 0.3 eV can differ, since a flatter band nearby can outweigh that state.", "The rest of the states lies in shells that aren't named, such as most elements' outer s, or in no orbital, as between the atoms. Most metals' empty p shells aren't projected on, so their neighbours' counts and shares take in part of that weight.", "The empty d shell of Ba is projected on for the shares, and not for the counts.", "The d shells of Ba and Tb are wide enough to take in part of the neighbours' states, so their weight in the filled states can be too high.", "These states are calculated without spin–orbit coupling, which would split Ba 5p.", "The remaining notes are on the crystal's structure and ground state.", "Tb is calculated as trivalent, with its 4f electrons held in the core, so their moment and levels are left out. Its PAW file is pslibrary's, regenerated with an added f projector that was set by agreement with VASP.", "Tb's filled 4f level can really lie above the anions' bands, and narrow the gap greatly.", "In our tests on oxides of divalent Mn or Ni, the gap in r²SCAN with a U was mostly too narrow, by up to 1.8 eV.", "r²SCAN+U can choose the wrong magnetic order, or give one to a crystal that really has none."], "structure": {"cell": {"a": 3.775, "b": 5.781, "c": 11.396}, "sites": [["Ba", "2a", 0, 0, 0], ["Tb", "4j", 0.5, 0, 0.2971], ["Ni", "2c", 0.5, 0.5, 0], ["O", "2d", 0.5, 0, 0.5], ["O", "8l", 0, 0.2401, 0.3512]], "relaxed_in": "r²SCAN+U (U = 2.4 eV on Ni)", "starting_structure": "a calculated one from the Materials Project"}, "values": {"filled_shells": {"Ba 5p": {"electrons_per_atom": 5.9, "centre_eV": -11.87, "lower_mark_eV": -12.1, "upper_mark_eV": -11.1}, "Tb 5d": {"electrons_per_atom": 1.3, "centre_eV": -3.07, "lower_mark_eV": -4.7, "upper_mark_eV": -1.6}, "Ni 3d": {"electrons_per_atom": 8.2, "centre_eV": -2.93, "lower_mark_eV": -5.1, "upper_mark_eV": -0.7}, "O 2p": {"electrons_per_atom": 5.1, "centre_eV": -2.44, "lower_mark_eV": -4.4, "upper_mark_eV": -1.0}}, "shares_within_0.3_eV_of_the_valence_band_top_percent": {"O 2p": 61, "Ni 3d": 32, "Tb 5d": 2, "Ba 5d": 1, "the rest": 4}, "shares_within_0.3_eV_of_the_conduction_band_bottom_percent": {"Ba 5d": 56, "Tb 5d": 32, "O 2p": 8, "Ni 3d": 1, "the rest": 4}, "shares_of_the_highest_filled_state_percent": {"O 2p": 65, "Ni 3d": 28, "Tb 5d": 2, "Ba 5d": 1, "the rest": 4}, "shares_of_the_lowest_empty_state_percent": {"Ba 5d": 61, "Tb 5d": 29, "O 2p": 5, "the rest": 4}}, "ground_state": {"method": "r²SCAN+U", "program": "our DFT code", "energy_above_hull_meV_per_atom": 3, "magnetic_order_without_4f_moments": "antiferromagnetic"}, "notes_on_the_results": {"notes": ["The highest energy at which Ba 5p holds most of the states is −11.43 eV, and the next band begins 5.05 eV above that."]}, "run_times": {"this_property": ["Our DFT code, r²SCAN+U single point with density of states, 2 runs (18 atoms, 100 k-points, 968-point k-mesh for the density of states, spin-polarised): 52 to 56 s each on 16 vCPUs (AMD EPYC).", "Of these, the runs added for the analysis of the shells (methods run: r²SCAN+U) used 14 vCPU-minutes.", "Of these, the runs added for the analysis of the band edges (methods run: r²SCAN+U) used 15 vCPU-minutes.", "A calculation may also rest on runs that weren't added for it."]}}